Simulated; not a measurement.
{"formula": "C15H15N5O4", "space_group": "P-1", "property": "spin–orbit splittings at the band edges", "method": {"name": "r²SCAN with spin–orbit coupling", "program": "dft", "known_error": "In our tests on 11 semiconductors with no atom heavier than tellurium, r²SCAN's split-off energies were typically 5% under the measured ones (in Carrier and Wei, arXiv:cond-mat/0403409), while its gaps are usually too narrow, and its spin splittings have had only one test against measurement (Sakano et al., arXiv:1205.3005)."}, "notes": ["The bands, and so the gap, were made self-consistent with spin–orbit coupling, with no atom moved.", "The crystal has an inversion, which with time reversal keeps every level twofold, so no band's spins are split.", "Coordinates of k are in the reciprocal axes of the conventional cell."], "caution": "The crystal's structure or ground state is in some doubt; see the notes after the results.", "values": {"r²SCAN_gap_without_the_coupling_eV": 1.49, "r²SCAN_gap_with_the_coupling_eV": 1.49, "valence_top_at": "zone-boundary point k = (0, 0.5, −0.5)", "conduction_bottom_at": "near k = (0.33, −0.17, 0.37)", "valence_spin_splitting_meV": 0, "valence_spin_splitting_coefficient_α_eV_Å": 0, "conduction_spin_splitting_meV": 0, "conduction_spin_splitting_coefficient_α_eV_Å": 0}, "structure": {"cell": {"a": 6.948, "b": 10.84, "c": 11.213, "alpha": 118.82, "beta": 88.94, "gamma": 107.31}, "sites": [["C", "2i", 0.0598, 0.2782, 0.504], ["C", "2i", 0.2241, 0.7178, 0.1218], ["C", "2i", 0.2241, 0.85, 0.129], ["C", "2i", 0.2297, 0.5981, 0.997], ["C", "2i", 0.2342, 0.6079, 0.8772], ["C", "2i", 0.2366, 0.7385, 0.883], ["C", "2i", 0.2323, 0.8614, 0.0082], ["C", "2i", 0.2094, 0.9595, 0.3674], ["C", "2i", 0.23, 0.414, 0.3967], ["C", "2i", 0.2541, 0.1377, 0.9287], ["C", "2i", 0.2849, 0.5498, 0.5194], ["C", "2i", 0.2871, 0.4112, 0.2743], ["C", "2i", 0.3882, 0.6816, 0.5203], ["C", "2i", 0.3885, 0.5438, 0.2758], ["C", "2i", 0.4368, 0.6787, 0.3981], ["H", "2i", 0.0159, 0.6395, 0.4412], ["H", "2i", 0.0493, 0.8328, 0.5338], ["H", "2i", 0.0729, 0.8698, 0.3553], ["H", "2i", 0.19, 0.2982, 0.5719], ["H", "2i", 0.2172, 0.707, 0.2128], ["H", "2i", 0.2275, 0.4951, 0.9916], ["H", "2i", 0.2363, 0.5121, 0.7808], ["H", "2i", 0.2033, 0.0655, 0.4491], ["H", "2i", 0.2169, 0.1758, 0.1598], ["H", "2i", 0.2383, 0.7506, 0.7925], ["H", "2i", 0.2469, 0.5521, 0.6141], ["H", "2i", 0.3461, 0.9407, 0.3914], ["H", "2i", 0.4285, 0.7869, 0.6166], ["H", "2i", 0.4335, 0.5393, 0.1813], ["H", "2i", 0.5172, 0.7804, 0.397], ["O", "2i", 0.1236, 0.2811, 0.3834], ["O", "2i", 0.2158, 0.9703, 0.2454], ["O", "2i", 0.247, 0.2548, 0.8035], ["O", "2i", 0.2972, 0.0414, 0.6996], ["N", "2i", 0.2288, 0.9948, 0.0218], ["N", "2i", 0.2521, 0.0052, 0.9128], ["N", "2i", 0.2449, 0.2728, 0.1556], ["N", "2i", 0.2672, 0.1452, 0.8024], ["N", "2i", 0.2614, 0.2653, 0.0369]], "relaxed_in": "r²SCAN+rVV10", "starting_structure": "a measured one from the Crystallography Open Database"}, "ground_state": {"method": "r²SCAN+rVV10", "program": "dft", "energy_above_hull_meV_per_atom": 390, "magnetic_order": "none"}, "notes_on_the_results": {"notes": ["Without the coupling, neither edge is a threefold level that lies clear of the other bands, so no split-off energy is given.", "The remaining notes are on the crystal's structure and ground state.", "Its volume ends 5% smaller than in the measured structure from which it began. The calculation leaves out thermal and zero-point expansion.", "In our tests on crystals of molecules, so narrow a gap in r²SCAN+rVV10 was typically 25 to 40% narrower than HSE06's, which may itself be too narrow."]}, "run_times": {"this_property": ["r²SCAN single point, 2 runs (78 atoms): 11 s (18 k-points) and 41 s (72 k-points) on 16 vCPUs (Intel Xeon).", "r²SCAN single point with band energies, 3 runs (78 atoms, 18 k-points): from 24 s (bands at 15 k-points) to 44 s (bands at 66 k-points) on 16 vCPUs (Intel Xeon), summing to 1.8 min.", "r²SCAN+SOC single point with band energies (78 atoms, 18 k-points, with a search for the band edges over many further k-points): 53 s on 16 vCPUs (Intel Xeon).", "Together these used 56 vCPU-minutes."]}}